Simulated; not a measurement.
{"formula": "YAu2Si2", "space_group": "I4/mmm", "property": "plasma frequency and Fermi velocity", "method": {"name": "r²SCAN", "program": "The DFT code and BoltzTraP2 26.3.1", "known_error": "In our tests on 28 metals, its plasma frequencies missed the measured ones by 13% in the median and were mostly too high, most of all in the magnets Fe and FeSn, at 1.7 and 2.6 times the measured."}, "notes": ["BoltzTraP2 interpolated the bands from 210 irreducible k-points. The sums over the Fermi surface are at 300 K, without spin–orbit coupling. The plasma frequency is Drude's, unscreened. All electrons are taken to have one mean free path λ, which isn't calculated. Correlations that make electrons heavier are left out."], "values": {"plasma_frequency_eV": 4.94, "rms_fermi_velocity_1e5_m_per_s": 8.29, "resistivity_times_mean_free_path_1e-16_ohm_m2": 17.6, "lowest_plasma_frequency_eV": 4.74, "highest_plasma_frequency_eV": 5.03, "resistivity_times_mean_free_path_along_best_axis_1e-16_ohm_m2": 16.4, "resistivity_times_mean_free_path_along_worst_axis_1e-16_ohm_m2": 18.3}, "structure": {"cell": {"a": 4.248, "c": 10.183}, "sites": [["Y", "2a", 0, 0, 0], ["Au", "4d", 0, 0.5, 0.25], ["Si", "4e", 0, 0, 0.3875]], "relaxed_in": "r²SCAN", "starting_structure": "a calculated one from the Materials Project"}, "ground_state": {"method": "r²SCAN", "program": "dft", "energy_above_hull_meV_per_atom": 7, "magnetic_order": "none"}, "notes_on_the_results": {"notes": ["The plasma frequency is 5.03 eV in the ab plane and 4.74 along c, with a root mean square of 4.94.", "The resistivity times λ is 18.3 × 10⁻¹⁶ Ω m² in the ab plane and 16.4 along c, with a harmonic mean of 17.6."]}, "run_times": {"this_property": ["r²SCAN single point with band energies, 3 runs (5 atoms, 512 k-points): from 4 s (bands at 89 k-points) to 18 s (bands at 320 k-points) on 4 vCPUs (AMD EPYC), summing to 28 s.", "BoltzTraP2, band interpolation and Boltzmann transport, 2 runs (5 atoms, 3 bands): 7 s (89 irreducible k-points) and 7 s (210 irreducible k-points) on 4 vCPUs (Intel Xeon).", "Together these used 2.8 vCPU-minutes."]}}